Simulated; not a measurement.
{"formula": "LiLa2OsO6", "space_group": "P2_1/c", "property": "band gap", "method": {"name": "HSE06, without phonons or spin–orbit coupling", "program": "dft", "known_error": "In our one test on a magnet of a 4d or 5d metal HSE06's gap was about 2 eV wider than the measured one, and in 44 magnetic insulators of 3d metals it missed by 0.7 eV on average."}, "notes": ["Whether the gap is direct is judged in the zone of the magnetic cell, which is twice as large as the crystal's primitive cell and folds its bands.", "Spin–orbit coupling, which is left out, may change this gap.", "The remaining notes are on the crystal's structure and ground state.", "The magnetic orders were compared without spin–orbit coupling, which is strong on Os, and can change which is lowest.", "r²SCAN can choose the wrong magnetic order, or give one to a crystal that really has none."], "caution": "The crystal's structure or ground state is in some doubt; see the notes after the results.", "structure": {"cell": {"a": 5.562, "b": 5.674, "c": 9.628, "beta": 125.14}, "sites": [["Li", "2a", 0, 0, 0], ["La", "4e", 0.2396, 0.0479, 0.7489], ["Os", "2d", 0.5, 0, 0.5], ["O", "4e", 0.1745, 0.1979, 0.4578], ["O", "4e", 0.2596, 0.7179, 0.455], ["O", "4e", 0.3399, 0.0208, 0.2578]], "relaxed_in": "r²SCAN", "starting_structure": "a calculated one from the Materials Project"}, "values": {"band_gap_eV": 2.4, "gap_type": "direct", "least_direct_gap_eV": 2.4, "band_gap_with_spin_orbit_eV": null}, "ground_state": {"method": "r²SCAN", "program": "dft", "energy_above_hull_meV_per_atom": 0, "band_gap_eV": 1.18, "band_gap_with_spin_orbit_eV": 1.07, "magnetic_order": "antiferromagnetic"}, "notes_on_the_results": {"notes": ["HSE06 with spin–orbit coupling isn't set up here for magnets. The change that the coupling makes in r²SCAN would leave a gap of 2.29 eV, but what it does to this partly filled shell there needn't hold in HSE06.", "The remaining notes are on the crystal's structure and ground state.", "The ground state's band edges weren't searched for again with spin–orbit coupling, so its gap with that may be too wide."]}, "run_times": {"this_property": ["HSE06 single point (40 atoms, 16 k-points, spin-polarised): 39 s on 32 vCPUs (AMD EPYC)."]}}